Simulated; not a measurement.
{"film": "amorphous In–Ga–Zn oxide (In:Ga:Zn = 1:4:1)", "defect": "one added O", "series": "Added O atoms in amorphous In–Ga–Zn oxide (In:Ga:Zn = 1:4:1), from site to site", "method": "Plane-wave PAW DFT in our DFT code, at the one k-point (¼, ¼, ¼) and at the film's own fixed lattice. r²SCAN found the structures, with the middle of a smooth cutoff at 330 eV in the searches and then at 540 eV. HSE06, DD-PBE0 and HISS are single points at those structures, at 510 eV. DD-PBE0 has 1/ε∞ = 0.294 of exact exchange, by the film's calculated ε∞, and HISS is a double range-separated hybrid. An even number of electrons was relaxed without spin, and then tested for a lower magnetic state in r²SCAN, but in the hybrids only at a peroxide's saddles with a narrow gap. \"HSE06, relaxed\" is no single point, but has each structure converged again in HSE06. At each charge DFT relaxed starting structures about the site. Where a first round of those gave a form of the wanted sort, with an even number of electrons, a learned potential proposed more. The lowest form of that sort was taken, which needn't be the lowest in the cell. Where hops were searched, it then settled, step by step, into any lower minimum that it reaches with its charge kept, either over less than 0.2 eV or, if that minimum is no hop away, by a way no higher than its lowest hop. The film wasn't annealed about it. At −2 the added O is an oxide ion like the rest, and is taken to be the one that is left over when all O are matched to the perfect film's sites by the least movement. At 0 two O are bonded, as a peroxide. The first starts lay within about 3.5 Å of the chosen O, and were followed wherever they relaxed to. The charge −1, which has one hole within 4.2 Å of the added O, was searched from their forms. A single hole counts as trapped if two atoms have at least 0.45 of its spin in r²SCAN, by Hirshfeld's moments. r²SCAN tends to spread a hole, and to distort the film too little about it. It may find none where a hybrid would, and the hybrids' single points may bind one too weakly. That, or a missed form, would make the correlation energy U too low. So a hole was also relaxed in HSE06 directly, with the metals pushed back from one O near the defect, and the spin set there. It began from r²SCAN's lowest minimum, or from the form with no hole, and r²SCAN's starts may include its result. In \"HSE06, relaxed\", levels and comparisons between sites take the lower of the two forms, unless that hole went over 4.2 Å away. Where it's over 0.1 eV the lower, those comparisons leave out the other methods' values that involve this charge, as a film's means always do. They leave out those values in every method where HSE06's hole didn't stay at the defect, and r²SCAN's lies over 0.2 eV above one that spread or went elsewhere. A formation energy has the Fermi level at the same method's conduction edge, counts O from ½O₂ at rest, and has Kumagai and Oba's correction for a charge's images. A level (q/q′) is the Fermi level at which those charges' lowest forms tie. Unless they say otherwise, levels are counted from the same method's conduction edge in the perfect cell, with its atoms at rest, so a positive one is in the band. The valence edge is that cell's highest filled level, and a level under it means that the holes would rather be in the band. Two charges' forms may lie at different places, and what is calculated from both then includes the energy of that move. The edges are from a 2×2×2 mesh through Γ. Electrons that spread over more than a quarter of the atoms are the band's, and give no value. Atoms' charges and spins, lengths and harmonic wavenumbers are r²SCAN's, the last with all but the defect's own atoms held. A free energy adds the ideal gases, those atoms' modes and an O₂'s spin states, less the chosen O's three modes for each O of the film that those atoms include or replace, and no other change in the film's vibrations or edges. To see whether the glass itself had relaxed, each of r²SCAN's forms was undone and relaxed, which can miss a gain. A form one hop away wasn't, and may include one. It's the end of a hop that was recorded, and others may end lower. In, Ga and Zn count as bonded to O, F or N within 2.65, 2.35 and 2.5 Å, and to Cl within 0.35 more. Two anions are bonded within 2.1 Å, or 2.3 with Cl. A metal's count of O leaves out an added O₂. Its bond to O is broken or made if it passes that length by 0.15 Å on both sides. Coordinates are in Å from the middle of the defect's anions, or from the O that has most of a lone hole, as are a form's distances to the chosen site and to other forms. The film's change leaves out any atom that is added or taken out, with its bonds.", "film's_making": "The film is modelled by 8 cubic, periodic and stoichiometric cells of 174 atoms, with no surface and no hydrogen of their own. A learned potential cooled each from a melt, at 10 K/ps from 1,900 to 700 K, at no pressure. r²SCAN relaxed the cells to zero pressure, though a cube keeps a shear stress of about 1 GPa, and aged them: it put a vacancy (neutral, and +2) or a proton at each O, or a hydride beside each metal atom, relaxed, undid that and relaxed again, and kept any form that was over 0.04 eV lower with no O–O or metal–metal bond. A wider search can still find lower ones. A sputtered or ALD film isn't made so, and its structure may differ.", "known_errors": "At 30 sites of ten such defects in three compositions, r²SCAN's search was repeated with up to twice the starts and other random shakes. Of their 55 forms, 51 kept their energy within 0.05 eV. The other four differed by 0.3 to 0.5 eV (20 to 35% of r²SCAN's mean gap), two each way, so a search can miss a lower form. In cells four times as large, relaxed again in r²SCAN at the lower cutoff and with no new search, 55 formation energies moved by 0.13 eV, and 39 levels by 0.12 (root mean squares; both about 9% of that gap). Those of charged added O, of two holes and of two trapped electrons moved by up to 0.5. At the same structures, 16 r²SCAN levels differed in VASP by 0.04 eV, and 47 formation energies by 0.08 (root mean squares; 3 and 6% of that gap). From each method's conduction edge, 27 two-electron levels of added O, and of N, F or Cl in an O's place, lay on average 0.60 eV higher in r²SCAN than in the RPA with G₀W₀'s edge, and 0.42 higher in HSE06 (20 and 14% of G₀W₀'s gap). DD-PBE0's and HISS's differed from the RPA's by 2 and 4% of it (root mean squares).", "lab_check": "No energy or level of this defect in an amorphous film was compared with a measurement, so those and their trends with composition are unchecked. We found no sound measured energy of a peroxide of In, Ga or Zn. In crystals, the enthalpies of making Li₂O₂, SrO₂ and BaO₂ from their metals' oxides and O₂ were compared with measured ones, at 298 K and with r²SCAN's harmonic modes. HSE06's were too high by 0.29 eV for each added O (a root mean square; 49% of their size), which misses our bar of 0.2 eV, DD-PBE0's by 49%, HISS's by 41% and r²SCAN's by 27%. HSE06's changes between metals were off by 17% of the measured changes, within our bar of 50%. HSE06's gap of amorphous InGaZnO₄ is 21% under measured ones, and DD-PBE0's and HISS's are 8 to 9% over.", "cell": {"atoms": "In12 Ga48 Zn12 O102", "side_Å": 12.87, "film's_density_g/cm³": 5.53}, "site": "cell 4, site 112, an O that was chosen at random, apart from its cell's others", "cell's_gap_eV": {"r²SCAN": 1.89, "HSE06": 3.02, "DD-PBE0": 4.16, "HISS": 3.99, "HSE06, relaxed": 3.07}, "calculated_static_permittivity_in_the_correction": 11.9, "charges": [{"charge": "0", "starting_structures": "45", "it_is": "a peroxide ion", "bonds": ["O–O at 1.499 Å"], "its_anions": [{"atom": "O", "its_metals_(and_how_many_O_each_has)": "Zn at 1.96 Å (4 O), Ga at 2.08 Å (5 O)", "Bader_charge_e": -0.7}, {"atom": "O", "its_metals_(and_how_many_O_each_has)": "Ga at 1.88 Å (4 O), Zn at 2.08 Å (4 O)", "Bader_charge_e": -0.72}], "from_the_chosen_site_Å": 2.79, "film's_change": {"furthest_move": "O by 0.57 Å", "move_over_0.5_Å": "1 O", "bonds_broken": "1 Zn–O"}, "atoms_within_3.5_Å_xyz": "O -0.71 -0.23 0.02; O 0.71 0.23 -0.02; Ga 0.34 1.93 0.69; Zn -0.69 -2.07 0.68; Zn 1.09 -0.11 -2.04; Ga -1.89 0.21 -1.64; O -0.44 1.17 -2.29; O 0.63 -1.85 2.06; Ga 1.32 -0.27 2.61; O 0.72 1.48 2.45; O -3.03 -0.71 -0.36; O -1.16 2.96 0.45; O 1.24 -2.01 -2.26; O -1.72 -1.48 -2.43; O 1.79 2.89 0.12", "its_own_atoms'_wavenumbers_cm⁻¹": [841, 543, 511, 342, 281, 241], "formation_energy_eV": {"r²SCAN": 0.59, "HSE06": 0.73, "DD-PBE0": 0.69, "HISS": 0.56, "HSE06, relaxed": 0.72}, "to_add_for_a_free_energy_eV": {"against": "0.2 bar of O₂"}}, {"charge": "−1", "starting_structures": "8", "its_anions": [{"atom": "O", "its_metals_(and_how_many_O_each_has)": "Ga at 1.94 Å (5 O), Zn at 2.01 Å (4 O), Ga at 2.13 Å (5 O)", "Bader_charge_e": -0.98, "spin": 0.54}], "atoms_with_at_least_0.1_of_the_hole's_spin": [{"atom": "O", "its_metals_(and_how_many_O_each_has)": "Ga at 1.94 Å (5 O), Zn at 2.01 Å (4 O), Ga at 2.13 Å (5 O)", "Bader_charge_e": -0.98, "spin": 0.54, "is_the_defect's_own_atom": true}, {"atom": "O", "its_metals_(and_how_many_O_each_has)": "Zn at 1.98 Å (4 O), Ga at 1.99 Å (5 O), Ga at 2.01 Å (5 O)", "Bader_charge_e": -1.07, "spin": 0.4, "from_the_first_Å": 2.22, "is_the_defect's_own_atom": false}], "from_the_chosen_site_Å": 2.77, "film's_change": {"furthest_move": "O by 0.72 Å", "move_over_0.5_Å": "1 O", "bonds_broken": "1 Zn–O"}, "atoms_within_3.5_Å_xyz": "O 0.00 0.00 0.00; Ga -1.16 1.51 0.34; Zn -0.13 -0.31 -1.98; Ga 0.00 -0.41 2.09; O -2.22 -0.14 -0.07; O -0.69 1.33 2.17; O 0.21 2.77 -0.13; O -0.78 -2.04 1.79; Zn -2.11 -2.06 0.42; O 1.83 -0.70 2.32; O -1.71 1.01 -2.40; O 2.66 -0.67 -1.57; O 1.04 1.02 -2.93; O -0.10 -2.19 -2.46; Zn 0.61 2.71 -2.00", "formation_energy_eV": {"r²SCAN": 0.0, "HSE06": 0.17, "DD-PBE0": -0.29, "HISS": -0.19, "HSE06, relaxed": 0.14}, "of_which_the_images'_correction_in_r²SCAN_eV": 0.14, "the_hole_as_it_relaxed_in_HSE06_directly,_with_that_method's_lengths_and_spins": {"its_anions": [{"atom": "O", "its_metals_(and_how_many_O_each_has)": "Ga at 1.96 Å (5 O), Zn at 2.03 Å (4 O), Ga at 2.18 Å (5 O)", "spin": 0.63}], "atoms_with_at_least_0.1_of_the_hole's_spin": [{"atom": "O", "its_metals_(and_how_many_O_each_has)": "Ga at 1.96 Å (5 O), Zn at 2.03 Å (4 O), Ga at 2.18 Å (5 O)", "spin": 0.63, "is_the_defect's_own_atom": true}, {"atom": "O", "its_metals_(and_how_many_O_each_has)": "Ga at 1.98 Å (5 O), Ga at 1.98 Å (5 O), Zn at 1.98 Å (4 O)", "spin": 0.33, "from_the_first_Å": 2.2, "is_the_defect's_own_atom": false}], "from_the_chosen_site_Å": 2.75, "from_the_other_charges'_forms_Å": {"0": 1.4, "−2": 0.2}, "film's_change": {"furthest_move": "O by 0.68 Å", "move_over_0.5_Å": "1 O", "bonds_broken": "1 Zn–O"}, "formation_energy_eV": {"HSE06, relaxed": 0.14}}}, {"charge": "−2", "starting_structures": "39", "it_is": "an oxide ion", "its_anions": [{"atom": "O", "its_metals_(and_how_many_O_each_has)": "Ga at 1.90 Å (5 O), Ga at 1.92 Å (5 O), Zn at 1.93 Å (4 O)", "Bader_charge_e": -1.31}], "from_the_chosen_site_Å": 2.88, "film's_change": {"furthest_move": "O by 1.16 Å", "move_over_0.5_Å": "1 O, 2 Zn and 1 Ga", "bonds_broken": "2 Zn–O"}, "atoms_within_3.5_Å_xyz": "O 0.00 0.00 0.00; Ga -0.03 -0.47 1.85; Ga -1.25 1.43 0.28; Zn -0.14 -0.46 -1.87; O -0.73 1.27 2.14; O -2.66 0.16 0.02; O 0.09 2.75 -0.17; O -1.02 -2.03 1.73; O 1.74 -0.83 2.32; O -1.77 0.88 -2.41; O 2.57 -0.83 -1.63; Zn -2.62 -1.63 0.67; O 0.98 0.88 -2.93; Zn 0.52 2.56 -2.01; O -0.17 -2.33 -2.47", "its_own_atoms'_wavenumbers_cm⁻¹": [618, 487, 305], "highest_filled_Kohn–Sham_level,_where_it's_over_the_valence_edge_and_lies_at_the_defect,_from_the_conduction_edge_eV": {"r²SCAN": -1.08, "HSE06": -2.18, "DD-PBE0": -3.32, "HISS": -3.15, "HSE06, relaxed": -2.25}, "formation_energy_eV": {"r²SCAN": -0.68, "HSE06": -0.92, "DD-PBE0": -1.9, "HISS": -1.88, "HSE06, relaxed": -0.99}, "of_which_the_images'_correction_in_r²SCAN_eV": 0.54, "to_add_for_a_free_energy_eV": {"against": "0.2 bar of O₂", "100 °C": 0.4}}], "between_the_charges'_forms_in_r²SCAN_Å": {"0 and −1": 1.4, "0 and −2": 1.5, "−1 and −2": 0.1}, "levels_from_the_conduction_edge_eV": {"(0/−2)": {"r²SCAN": -0.64, "HSE06": -0.82, "DD-PBE0": -1.29, "HISS": -1.22, "HSE06, relaxed": -0.85}, "(0/−1)": {"r²SCAN": -0.59, "HSE06": -0.56, "DD-PBE0": -0.99, "HISS": -0.75, "HSE06, relaxed": -0.58}, "(−1/−2)": {"r²SCAN": -0.68, "HSE06": -1.09, "DD-PBE0": -1.6, "HISS": -1.68, "HSE06, relaxed": -1.13}}, "those_levels_over_the_valence_edge_eV": {"(0/−2)": {"r²SCAN": 1.25, "HSE06": 2.2, "DD-PBE0": 2.87, "HISS": 2.78, "HSE06, relaxed": 2.21}, "(0/−1)": {"r²SCAN": 1.3, "HSE06": 2.46, "DD-PBE0": 3.18, "HISS": 3.24, "HSE06, relaxed": 2.49}, "(−1/−2)": {"r²SCAN": 1.2, "HSE06": 1.93, "DD-PBE0": 2.56, "HISS": 2.31, "HSE06, relaxed": 1.94}}, "correlation_energy_U,_the_second_electron's_level_less_the_first's_eV": {"r²SCAN": -0.1, "HSE06": -0.53, "DD-PBE0": -0.62, "HISS": -0.93, "HSE06, relaxed": -0.55}, "stablest_of_these_charges_at_the_conduction_edge,_before_any_hop": {"r²SCAN": "−2", "HSE06": "−2", "DD-PBE0": "−2", "HISS": "−2", "HSE06, relaxed": "−2"}, "those_methods_agree_on_it": true, "note_on_the_runs": "A run of rough relaxations has up to four, with the time of all and the steps of the longest.", "run_times": ["rough r²SCAN relaxations of a search, in our DFT code, 34 runs (174 to 175 atoms): 161 to 1,391 s each on 4 vCPUs (AMD EPYC, Intel Xeon).", "relaxations with a learned potential, and not DFT, 2 runs (175 atoms): 7 s each on one shared H100.", "r²SCAN relaxation and single point, in our DFT code, 3 runs (175 atoms): 227 to 349 s each on 8 vCPUs (AMD EPYC, Intel Xeon).", "single points in HSE06, DD-PBE0, HISS, with the search for lower states, in our DFT code, 3 runs (175 atoms): 45 to 106 s each on one H100.", "HSE06 relaxation and single point, in our DFT code, 4 runs (175 atoms): 24 to 54 s each on one H100.", "r²SCAN force constants by finite differences, in our DFT code, 3 runs (174 to 175 atoms): 356 to 531 s each on 8 vCPUs (AMD EPYC, Intel Xeon).", "the molecule O₂ in each method, in our DFT code (2 atoms): 68 s on one H200.", "rough r²SCAN relaxations of a search, in our DFT code (174 atoms): 8 s on one H200.", "r²SCAN relaxation and single point, in our DFT code (174 atoms): 13 s on one H200.", "single points in HSE06, DD-PBE0, HISS, with the search for lower states, in our DFT code (174 atoms): 36 s on one H200.", "HSE06 relaxation and single point, in our DFT code (174 atoms): 19 s on one H200.", "single points in r²SCAN, HSE06, DD-PBE0, HISS, with the search for lower states, in our DFT code (174 atoms): 114 s on one H200.", "single points in HSE06, with the search for lower states, in our DFT code (174 atoms): 37 s on one H200."]}